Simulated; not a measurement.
{"formula": "La2O2(O2)", "space_group": "Amm2", "property": "elastic stiffness", "method": {"name": "r²SCAN, from the stresses under strains of about 1% with the atoms relaxed, at 0 K", "program": "dft", "known_error": "In our tests of r²SCAN on semiconductors and insulators without moments, the bulk modulus was typically 6% from the measured one (167 crystals), and the shear modulus 4%, mostly too high (57)."}, "notes": ["The constants are the independent ones, in Voigt's notation, with x along a and y in the plane of a and b.", "The first three moduli are a polycrystal's, as Hill's means of Reuss's and Voigt's bounds, and they give the sound speeds and the Debye temperature. The hydrostatic bulk modulus is a single crystal's, in the limit of zero pressure. The minimum conductivity is Cahill's estimate of what vibrations alone would carry in the same solid fully disordered, at high temperature, and isn't the crystal's.", "An elastically stable crystal can still have unstable vibrations.", "The remaining notes are on the crystal's structure and ground state.", "The gap in r²SCAN is typically 20 to 30% too narrow, by our tests."], "values": {"bulk_modulus_GPa": 103, "shear_modulus_GPa": 47.8, "young_modulus_GPa": 124, "poisson_ratio": 0.3, "elastically_stable": true, "elastic_constants_GPa": {"C11": 186, "C12": 62.8, "C13": 76.7, "C22": 218, "C23": 65.9, "C33": 131, "C44": 35.5, "C55": 49.6, "C66": 52.3}, "density_g_per_cm3": 6.11, "hydrostatic_bulk_modulus_GPa": 102, "bulk_modulus_bounds_GPa": [102, 105], "shear_modulus_bounds_GPa": [46.1, 49.5], "universal_anisotropy_index": 0.4, "bulk_over_shear_modulus": 2.16, "young_moduli_along_x_y_z_GPa": [138, 181, 91.4], "linear_compressibilities_along_x_y_z_per_TPa": [2.53, 2.36, 4.96], "longitudinal_sound_speed_km_per_s": 5.23, "transverse_sound_speed_km_per_s": 2.8, "mean_sound_speed_km_per_s": 3.13, "debye_temperature_K": 373, "minimum_lattice_thermal_conductivity_W_per_m_K": 0.97}, "structure": {"cell": {"a": 4.305, "b": 3.748, "c": 11.523}, "sites": [["La", "2a", 0, 0, 0], ["La", "2b", 0.5, 0, 0.2851], ["O", "2a", 0, 0, 0.3729], ["O", "2b", 0.5, 0, 0.9111], ["O", "4c", 0.1735, 0, 0.6491]], "relaxed_in": "r²SCAN", "starting_structure": "a calculated one from the Alexandria database"}, "ground_state": {"method": "r²SCAN", "program": "dft", "energy_above_hull_meV_per_atom": 69, "magnetic_order": "none"}, "notes_on_the_results": {"notes": ["The remaining notes are on the crystal's structure and ground state.", "The crystal lies 69 meV per atom above another structure of this formula, one built by analogy with a form of NdO₂, in space group C2/m."]}, "run_times": {"this_property": ["r²SCAN relaxation in a fixed cell for the elastic constants, 7 runs (6 atoms, 200 k-points): from 10 s (1 step) to 24 s (5 steps) on 4 vCPUs (AMD EPYC), summing to 2.5 min."]}}